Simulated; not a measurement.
{"formula": "Y2Si2O7", "space_group": "P2_1/m", "property": "orbital make-up of the electronic states", "method": {"name": "r²SCAN, with Löwdin's projections of the states", "program": "our DFT code", "known_error": "In our tests on 61 crystals, our DFT code and VASP agreed within 0.05 eV on a centre and 1 point on a share nine times in ten, but another choice of orbitals often changes a share by 10 to 60% of itself, and typically moves a centre by 0.1 eV, or by 0.3 for an early metal's d and 0.7 for a metal's p."}, "notes": ["Our DFT code projects the states on free atoms' orbitals, made orthogonal by Löwdin's method, and our own script averages over energy, so counts and shares are approximate.", "A shell's centre is the mean energy of the middle 80% of its filled states, over all its element's atoms, and its marks are the means around their 10% and 90% points. Its count includes its share of the bonds, so a formally empty shell has one too.", "What a shell has below the lowest energy that is counted, as in the 2s bands of N, O and F, is left out, so its count can be short.", "Energies are from the valence-band top, and states are counted down to −12 eV. A shell may have gaps between its marks, so its centre is a mean and needn't be a level. Weight in a distant band can pull a mark far out, and the centre too.", "The shares of the highest filled and the lowest empty state are means over any states that are degenerate with them. Those within 0.3 eV can differ, since a flatter band nearby can outweigh that state.", "The d shell of Y is wide enough to take in part of the neighbours' states, so its weight in the filled states can be too high.", "The remaining notes are on the crystal's structure and ground state.", "A real form can lie above another if it is made at high pressure or temperature. DFT can also misrank two forms, as r²SCAN puts rutile above anatase, and hcp Co above bcc.", "The gap in r²SCAN is typically 20 to 30% too narrow, by our tests."], "caution": "Some of these results are doubtful; see the notes after them.", "structure": {"cell": {"a": 5.038, "b": 8.074, "c": 7.342, "beta": 108.82}, "sites": [["Y", "4f", 0.2296, 0.008, 0.2521], ["Si", "2e", 0.1532, 0.25, 0.5731], ["Si", "2e", 0.7131, 0.25, 0.1325], ["O", "2e", 0.428, 0.25, 0.1856], ["O", "2e", 0.9287, 0.25, 0.6871], ["O", "2e", 0.9897, 0.25, 0.3354], ["O", "4f", 0.2173, 0.5847, 0.9664], ["O", "4f", 0.3304, 0.0805, 0.5934]], "relaxed_in": "r²SCAN", "starting_structure": "a calculated one from the Materials Project"}, "values": {"filled_shells": {"Y 4d": {"electrons_per_atom": 1.1, "centre_eV": -2.59, "lower_mark_eV": -4.7, "upper_mark_eV": -0.8}, "Si 3p": {"electrons_per_atom": 0.9, "centre_eV": -3.67, "lower_mark_eV": -6.1, "upper_mark_eV": -1.7}, "O 2p": {"electrons_per_atom": 5.1, "centre_eV": -2.13, "lower_mark_eV": -4.9, "upper_mark_eV": -0.4}}, "shares_within_0.3_eV_of_the_valence_band_top_percent": {"O 2p": 95, "Y 4d": 3, "the rest": 2}, "shares_within_0.3_eV_of_the_conduction_band_bottom_percent": {"Y 4d": 5, "Si 3p": 5, "O 2p": 4, "the rest": 86}, "shares_of_the_highest_filled_state_percent": {"O 2p": 96, "Y 4d": 3, "the rest": 1}, "shares_of_the_lowest_empty_state_percent": {"Si 3p": 4, "O 2p": 2, "the rest": 94}}, "ground_state": {"method": "r²SCAN", "program": "our DFT code", "energy_above_hull_meV_per_atom": 6, "magnetic_order": "none"}, "notes_on_the_results": {"notes": ["The rest of the states lies in shells that aren't named, such as most elements' outer s, or in no orbital, as between the atoms. At the conduction-band bottom it is so large that the named shells are a poor description. Most metals' empty p shells aren't projected on, so their neighbours' counts and shares take in part of that weight.", "The remaining notes are on the crystal's structure and ground state.", "The crystal lies 6 meV per atom above another structure of this formula, a measured one (COD 2013549) in space group C2/m."]}, "run_times": {"this_property": ["Our DFT code, r²SCAN single point with density of states (22 atoms, 72 k-points, 672-point k-mesh for the density of states): 33 s on 16 vCPUs (AMD EPYC)."]}}